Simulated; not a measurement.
{"formula": "CsTlSnCl4", "space_group": "I4mm", "property": "effective masses", "method": {"name": "r²SCAN+rVV10 without spin–orbit coupling or phonons, as the bare bands' conductivity masses, averaged over each edge's carriers at 300 K", "program": "The DFT code and BoltzTraP2 26.3.1", "known_error": "Without spin–orbit coupling, masses in compounds of Tl, Pb, Bi, Po or At can be far off, and in our tests on two lead chalcogenides were about four times the measured ones or more."}, "notes": ["A carrier's mass is the harmonic mean over directions.", "The distance to the next band is the least at one k-point, among the states within 0.1 eV of the edge.", "Spin–orbit coupling on its heavy atoms can change the masses markedly.", "Values are capped at 50 mₑ. A heavier mass is only rough, and the interpolation's noise can make it far too light.", "Coordinates of k are in the reciprocal axes of the conventional cell.", "The remaining notes are on the crystal's structure and ground state.", "Without spin–orbit coupling, the gap in r²SCAN+rVV10 of a halide of Tl or Pb is typically about 10% too narrow.", "With spin–orbit coupling a gap in r²SCAN+rVV10 is usually too narrow, so it needn't be nearer the real one than the gap without."], "structure": {"cell": {"a": 5.461, "c": 16.544}, "sites": [["Cs", "2a", 0, 0, 0], ["Tl", "2a", 0, 0, 0.2797], ["Sn", "2a", 0, 0, 0.6415], ["Cl", "2a", 0, 0, 0.455], ["Cl", "2a", 0, 0, 0.7991], ["Cl", "4b", 0, 0.5, 0.148]], "relaxed_in": "r²SCAN+rVV10", "starting_structure": "a calculated one from the Alexandria database"}, "values": {"electron_mass_mₑ": 0.4, "electron_masses_by_direction_mₑ": {"in the ab plane": 0.27, "along c": 33}, "electron_density_of_states_mass_mₑ": 1.6, "effective_density_of_conduction_states_at_300_K_per_cm3": 4.9e+19, "conduction_bottom_at": "zone-boundary point k = (0.5, 0.5, 0)", "distance_to_the_next_conduction_band_eV": 0.0, "hole_mass_mₑ": 0.26, "hole_masses_by_direction_mₑ": {"in the ab plane": 0.18, "along c": "over 50"}, "hole_density_of_states_mass_mₑ": 0.87, "effective_density_of_valence_states_at_300_K_per_cm3": 2e+19, "valence_top_at": "zone-boundary point k = (0.5, 0.5, 0.5)", "distance_to_the_next_valence_band_eV": 2.62}, "ground_state": {"method": "r²SCAN+rVV10", "program": "dft", "energy_above_hull_meV_per_atom": 78, "magnetic_order": "none"}, "notes_on_the_results": {"notes": ["The valence band comes within 0.02 eV of its top at the zone-boundary point k = (0.5, 0.5, 0) too.", "Holes, whose edge lies at the zone-boundary point k = (0.5, 0.5, 0.5): 0.18 mₑ in the ab plane and 320 along c, with a harmonic mean of 0.26. Their band comes within 0.02 eV of that edge at the zone-boundary point k = (0.5, 0.5, 0), where the gap counts as direct. Their density-of-states mass, with all bands and valleys, is 0.87 mₑ. At the edge's own wavevector, the next band lies 2.73 eV lower. Among the states within 0.1 eV of the edge, that vertical distance falls to about 2.62 eV."]}, "run_times": {"this_property": ["r²SCAN+rVV10 single point with band energies, 2 runs (7 atoms, 36 k-points): 10 s (bands at 1 k-point) and 16 s (bands at 30 k-points) on 4 vCPUs (Intel Xeon).", "r²SCAN+rVV10 single point with band energies, 5 runs (7 atoms, 36 k-points): from 9 s (bands at 97 k-points) to 16 s (bands at 320 k-points) on 16 vCPUs (Intel Xeon), summing to 63 s.", "BoltzTraP2, band interpolation and Boltzmann transport (7 atoms, 3 bands, 526 irreducible k-points): 9 s on 4 vCPUs (AMD EPYC).", "Together these used 19 vCPU-minutes."]}}